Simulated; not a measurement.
{"formula": "Tl2Mn(SO4)2·6H2O", "space_group": "P2_1/c", "property": "refractive index and optical absorption", "method": {"name": "r²SCAN+U+rVV10 by independent particles, moved to HSE06's gap, without excitons, local fields, phonons or spin–orbit coupling", "program": "dft", "known_error": "We have no test on magnets, and in our tests on 54 other crystals with direct gaps over 1.2 eV, it missed the refractive index measured below the gap by 3% on average."}, "notes": ["In a magnet one shift for all transitions is crude, and those within an ion's own shell, which colour many such crystals, are missing. If p, d or f levels of Tl form a band edge, spin–orbit coupling mixes them, which can brighten a weak or forbidden transition, though not one that parity forbids, and can shrink the spread between polarisations.", "Spin–orbit coupling, which is left out, narrows the band gap by an estimated 0.27 eV, and may move the onsets by as much.", "The onsets share the error of HSE06's gap. In our tests on 44 magnetic insulators of 3d metals, HSE06 missed the measured gap, mostly an edge of absorption, by 0.7 eV on average, and was usually too wide.", "Coordinates of k are in the reciprocal axes of the conventional cell.", "The remaining notes are on the crystal's structure and ground state.", "In our tests on oxides of divalent Mn or Ni, the gap in r²SCAN with a U was mostly too narrow, by up to 1.8 eV.", "With spin–orbit coupling a gap in r²SCAN+U+rVV10 is usually too narrow, so it needn't be nearer the real one than the gap without.", "r²SCAN+U+rVV10 can choose the wrong magnetic order, or give one to a crystal that really has none."], "caution": "The crystal's structure or ground state is in some doubt; see the notes after the results.", "values": {"refractive_index_at_long_wavelengths": 1.65, "electronic_permittivity": 2.71, "refractive_index_at_589_nm": 1.67, "refractive_index_at_589_nm_by_polarisation": {"at 51° from a": 1.66, "along b": 1.67, "at 35° from c": 1.67}, "birefringence_at_long_wavelengths": 0.012, "birefringence_at_589_nm": 0.012, "abbe_number": 49, "onset_of_direct_absorption_at_1_per_μm_eV": 5.45, "onset_above_band_gap_eV": 0.51, "onset_of_direct_absorption_at_10_per_μm_eV": 6.78, "direct_absorption_at_589_nm_per_μm": 0, "efficiency_of_an_ideal_solar_cell_0.5_μm_thick_by_direct_absorption_percent": 0.0}, "measured": ["Measured: refractive index 1.6186 (single crystal, at 486.1 nm, greatest principal value).", "Measured: refractive index 1.596 (schönite type, single crystal, at 656.3 nm, middle principal value, 298 K, prism method).", "Measured: refractive index 1.6041 (single crystal, at 670.8 nm, greatest principal value).", "Measured: refractive index 1.6047 (single crystal, at 656.3 nm, greatest principal value).", "Measured: refractive index 1.6084 (schönite type, single crystal, at 589.3 nm, greatest principal value, 298 K, prism method).", "Measured: refractive index 1.5996 (at 589 nm, middle principal value).", "Measured: size of the birefringence 0.0223 (monoclinic Tutton's salt, single crystal, at 589 nm)."], "structure": {"cell": {"a": 6.144, "b": 12.361, "c": 9.17, "beta": 106.44}, "sites": [["Tl", "4e", 0.3549, 0.1528, 0.6433], ["Mn", "2a", 0, 0, 0], ["H", "4e", 0.007, 0.694, 0.6509], ["H", "4e", 0.0698, 0.6016, 0.7759], ["H", "4e", 0.0964, 0.1258, 0.2598], ["H", "4e", 0.328, 0.0936, 0.2277], ["H", "4e", 0.335, 0.6517, 0.5229], ["H", "4e", 0.3564, 0.5631, 0.4065], ["S", "4e", 0.2623, 0.6297, 0.087], ["O", "4e", 0.0284, 0.1192, 0.8269], ["O", "4e", 0.0469, 0.6724, 0.1087], ["O", "4e", 0.1692, 0.1136, 0.1789], ["O", "4e", 0.2156, 0.5607, 0.9503], ["O", "4e", 0.3175, 0.5736, 0.5021], ["O", "4e", 0.383, 0.5637, 0.2215], ["O", "4e", 0.4111, 0.7214, 0.0735]], "relaxed_in": "r²SCAN+U+rVV10 (U = 1.7 eV on Mn)", "starting_structure": "a calculated one from the Materials Project"}, "ground_state": {"method": "r²SCAN+U+rVV10", "program": "dft", "energy_above_hull_meV_per_atom": 0, "magnetic_order": "ferromagnetic", "kind_of_order_is_decided_in_this_method": false}, "notes_on_the_results": {"notes": ["Every transition is moved up by 1.16 eV, which makes the least direct gap 4.96 eV, as in HSE06. That is also its band gap, to within 0.02 eV.", "The transition across r²SCAN+U+rVV10's least direct gap, at the zone-boundary point k = (0.5, 0, 0), is forbidden or nearly so: its Kane energy 2|p|²/m is under 0.01 eV. The first transition at that point whose mean Kane energy is 1 eV or more lies 1.47 eV higher.", "Direct absorption that is under 1 per μm, but can still matter in a thick piece, begins at the least direct gap of 4.96 eV.", "Some polarisation reaches 1 per μm at 5.29 eV, and at 5.67 eV all of them do, a spread of 0.38 eV. The first polarisation lies at 24° from a and the last at 48° from a, 72° apart.", "Up to 12 eV, the mean ε₂, smoothed by 0.1 eV, has peaks of 2.6 at 7.7 eV, 2.6 at 9.0 eV and 2.6 at 11.4 eV.", "The remaining notes are on the crystal's structure and ground state.", "The crystal's strongest bonds, judged by their lengths, formed layers before its relaxation, and now form a three-dimensional network.", "The magnetic order is undecided, since the lowest states are too close to rank with confidence.", "The ground state's band edges weren't searched for again with spin–orbit coupling, so its gap with that may be too wide."]}, "run_times": {"this_property": ["HSE06 single point with band energies (62 atoms, 12 k-points, bands at 7 k-points, spin-polarised): 66 s on 32 vCPUs (AMD EPYC).", "r²SCAN+U+rVV10 single point with independent-particle optics (62 atoms, 60 k-points, 30-point k-mesh for the optics, 321 bands, k·p interpolation between the k-points, spin-polarised): 2.6 min on 16 vCPUs (AMD EPYC).", "r²SCAN+U+rVV10 single point with independent-particle optics (62 atoms, 60 k-points, 1 k-point for the optics, 106 empty bands, spin-polarised): 3.0 min on 16 vCPUs (AMD EPYC).", "Together these used 2.1 vCPU-hours."]}}